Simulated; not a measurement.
{"material": "amorphous Ta₃₈Ga₃₇Ti₂₅ oxide", "family": "optical oxide films and glasses", "design": {"base": "Ti", "second": "Ta", "second_percent": 38, "third": "Ga", "third_percent": 37, "fourth": null, "fourth_percent": 0}, "nominal_atomic_percent": {"Ga": 12.31, "O": 66.72, "Ta": 12.65, "Ti": 8.32}, "method": "The learned potential PET-MAD-S 1.6 cooled 6 melts of about 96 atoms (starting temperature 3900 to 4300 K) at 86 to 95 K/ps, with its pressure corrected to DFT's, to 45% of their starting temperature, and then to 300 K in a few ps. r²SCAN+rVV10 then relaxed each glass's atoms and volume at 0 K. Springs kept the hot anions from pairing. So fast a quench leaves more disorder than a real glass has, and the composition may really crystallise or unmix. VASP then calculated the cells in r²SCAN+rVV10 at one k-point, without spin. A learned potential proposes how the ions follow a strain or a field, and directions in which it slides are pinned. That can leave one cell's modulus a fifth too high. The moduli are Voigt's averages, an upper bound. Neighbours are counted within 1.32 times the cation's usual distance to its three nearest anions, and their means are over the cations. The mean bond length averages each kind of bond's median. The formation energy is from the elements' crystals and molecules, with no correction. The electrons' responses are plain r²SCAN's. The spectrum is of independent electrons on a finer mesh, with the empty bands raised by HSE06's shift. Tauc's line is fitted where α is 30,000 to 200,000 per cm, and no gap is given where it ends well below the cells' lowest transitions. The index is at 633 nm, from ε∞ in a finite field, with that spectrum's dispersion.", "check_against_measurements": {"summary": "Against measurements on dense films and bulk glasses of oxides and oxynitrides, this method's mean error, and its root-mean-square error in a change, were: density 1% low and 5% (45 cases); Young's modulus 18% low and 21% (29 cases); index 1% high and 3% (34 cases); dielectric constant κ 3% low and 37% (76 cases); Tauc gap 13% low and 23% (31 cases, and 1 with no value). Over amorphous materials of all sorts, they were 1% high and 2% for 50 bond lengths, and 1% high and 13% for 53 coordination numbers. No formation energy or thermal conductivity was compared.", "properties": {"density": {"bar": "met", "least_change_taken_as_resolved": "12%"}, "Young's modulus": {"bar": "missed, with an error in a change of 21% (23% among films), against a bar of 11% and 64% for predicting no change", "least_change_taken_as_resolved": "26%"}, "refractive index": {"bar": "missed, with an error in a change of 4.1% among films, against a bar of 3.5% and 19% for predicting no change", "least_change_taken_as_resolved": "7%"}, "dielectric constant κ": {"bar": "missed, with an error in a change of 37% (45% among films), against a bar of 15% and 90% for predicting no change", "least_change_taken_as_resolved": "57%"}, "Tauc gap": {"bar": "missed, with an error in a change of 23%, against a bar of 9% and 39% for predicting no change", "least_change_taken_as_resolved": "26%"}, "mean bond length": {"bar": "missed, with an error in a change of 2.7% among films, against a bar of 2% and 22% for predicting no change", "least_change_taken_as_resolved": "4%"}, "mean coordination number": {"bar": "missed, with an error in a change of 13% (15% among films), against a bar of 10% and 69% for predicting no change", "least_change_taken_as_resolved": "17%"}}}, "density_g_per_cm3": {"mean": 5.96, "standard_error": 0.074, "cells": 6}, "youngs_modulus_gpa": {"mean": 91.698, "standard_error": 5.225, "cells": 6}, "refractive_index": {"mean": 2.058, "standard_error": 0.013, "cells": 4}, "static_dielectric_constant": {"mean": 16.045, "standard_error": 1.204, "cells": 4}, "tauc_gap_ev": {"mean": 4.459, "standard_error": 0.058, "cells": 4}, "mean_coordination": {"mean": 5.161, "standard_error": 0.052, "cells": 6}, "mean_bond_length_angstrom": {"mean": 1.928, "standard_error": 0.006, "cells": 6}, "formation_energy_ev_per_atom": {"mean": -2.762, "standard_error": 0.006, "cells": 6}, "neighbours": {"Ga": {"O": {"number": 4.507, "median_distance_angstrom": 1.877}}, "O": {"Ga": {"number": 0.831, "median_distance_angstrom": 1.877}, "Ta": {"number": 1.075, "median_distance_angstrom": 1.966}, "Ti": {"number": 0.668, "median_distance_angstrom": 1.93}}, "Ta": {"O": {"number": 5.671, "median_distance_angstrom": 1.966}}, "Ti": {"O": {"number": 5.354, "median_distance_angstrom": 1.93}}}, "spectrum": {"note": "Near and below the gap it includes the defect states that so fast a quench leaves.", "photon_energy_ev": [3.5, 4.0, 4.5, 5.0, 5.5, 6.0, 6.5, 7.0, 7.5], "epsilon_2": [0.0, 0.0, 0.06, 0.671, 2.108, 3.191, 3.972, 4.771, 4.874]}, "notes_on_the_results": {"remarks": ["HSE06's highest filled and lowest empty levels at Γ, which may be a defect's, lie 4.29, 4.54, 4.16, 4.20 eV apart in the cells. It puts the six levels on each side of the gap 1.22 eV further apart, on average, than r²SCAN does.", "Tauc's line is fitted to the cells' mean r²SCAN spectrum of independent electrons, raised by that much, where α is 30,000 to 200,000 cm⁻¹. α first reaches 10,000 cm⁻¹ at 4.60 eV and 100,000 cm⁻¹ at 5.15 eV.", "The cells' own indices are 2.025, 2.061, 2.091, 2.056, and those cells' mean density is 5.892 g/cm³."]}, "run_times": ["melt and quench on the learned potential PET-MAD-S 1.6, 6 runs (96 to 97 atoms): 5,336 to 5,586 s each on 4 vCPUs (AMD EPYC).", "r²SCAN+rVV10 relaxation in VASP, 6 runs (96 to 97 atoms): 1,462 to 2,966 s each on 16 vCPUs (AMD EPYC, Intel Xeon).", "r²SCAN response to a field in VASP, 4 runs (96 to 97 atoms): 1,477 to 2,589 s each on 16 vCPUs (AMD EPYC, Intel Xeon).", "r²SCAN+rVV10 force constants in VASP, 4 runs (96 to 97 atoms): 1,020 to 2,153 s each on 16 vCPUs (AMD EPYC, Intel Xeon).", "r²SCAN+rVV10 elastic constants in VASP, 6 runs (96 to 97 atoms): 1,812 to 2,515 s each on 16 vCPUs (AMD EPYC, Intel Xeon).", "HSE06 levels in VASP, 4 runs (96 to 97 atoms): 228 to 449 s each on 16 vCPUs (AMD EPYC, Intel Xeon).", "r²SCAN optical spectrum in VASP, 4 runs (96 to 97 atoms): 672 to 1,589 s each on 16 vCPUs (AMD EPYC).", "r²SCAN response to a field in VASP (again, by damped steps, as the Born charges had missed their sum rule) (97 atoms): 1,890 s on 16 vCPUs (Intel Xeon)."]}